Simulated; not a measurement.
{"formula": "EuNiSi2", "space_group": "Cmcm", "property": "magnetic ordering temperature, exchange couplings and magnons", "method": {"name": "r²SCAN+U (U = 5.4 eV on Eu) linear response, with a classical Monte Carlo", "program": "The DFT code and UppASD 6.0.2"}, "notes": ["These values belong to the calculated collinear order, which may well not be the real one, and another order would have others.", "The spins are turned slightly, with all the electrons free to relax, and the energy is mapped on E = −Σ J e·e over pairs of unit vectors, so a positive J favours parallel spins.", "The model leaves out anisotropy, which can hold a collinear order against a small gain.", "The Curie–Weiss temperature is much rougher than an ordering temperature, and can have the wrong sign where couplings compete.", "A coupling's neighbours are the number of such pairs that an atom of its first site has, on average.", "The remaining notes are on the crystal's structure and ground state.", "r²SCAN puts Eu's filled 4f levels too high, which narrows the gap of a compound of divalent Eu or closes it, and its volume can be 5% too small. It also binds trivalent Eu too weakly, by about 0.6 eV for each Eu atom beyond its usual error, in our test against measurement.", "r²SCAN can choose the wrong magnetic order in a metal."], "caution": "Some of these results are doubtful; see the notes after them.", "values": {"neel_temperature_K": null, "mean_field_temperature_K": null, "curie_weiss_temperature_K": -56, "model_keeps_the_order": false, "magnon_bandwidth_meV": null, "mean_spins_with_what_they_induce_μB": {"Eu": 7.05}, "chief_couplings": [{"pair": "Eu–Eu", "distance_Å": 4.01, "neighbours": 2, "spins": "opposed", "J_meV": -3.76}, {"pair": "Eu–Eu", "distance_Å": 4.06, "neighbours": 2, "spins": "half opposed", "J_meV": -2.56}, {"pair": "Eu–Eu", "distance_Å": 4.15, "neighbours": 2, "spins": "opposed", "J_meV": -2.79}, {"pair": "Eu–Eu", "distance_Å": 5.51, "neighbours": 4, "spins": "half opposed", "J_meV": 0.22}, {"pair": "Eu–Eu", "distance_Å": 5.81, "neighbours": 4, "spins": "half opposed", "J_meV": {"from": 0.13, "to": 0.35}}, {"pair": "Eu–Eu", "distance_Å": 8.03, "neighbours": 2, "spins": "parallel", "J_meV": 0.41}, {"pair": "Eu–Eu", "distance_Å": 8.05, "neighbours": 4, "spins": "half opposed", "J_meV": -0.44}]}, "structure": {"cell": {"a": 4.15, "b": 16.455, "c": 4.015}, "sites": [["Eu", "4c", 0, 0.1074, 0.25], ["Ni", "4c", 0, 0.319, 0.25], ["Si", "4c", 0, 0.4585, 0.25], ["Si", "4c", 0, 0.7504, 0.25]], "relaxed_in": "r²SCAN", "starting_structure": "a calculated one from the Materials Project"}, "ground_state": {"method": "r²SCAN", "program": "dft", "energy_above_hull_meV_per_atom": 0, "magnetic_order": "antiferromagnetic"}, "notes_on_the_results": {"notes": ["Europium's couplings are weak, so they can be sensitive to the PAW data, to the U, and to the orbitals on which that acts, which here are orthogonalised pseudo-atomic ones.", "In this calculation it is a metal.", "All of one atom's couplings add up to: Eu +16.6 meV. In such a sum each counts as positive where it favours this order. The model fades them out between 12 and 24 Å, and each sum is of the faded ones, though the chief couplings are given whole. Pairs that the crystal's symmetry relates have different couplings in this order, which no Heisenberg model on a rigid lattice would give. The couplings are therefore averaged, and then add up to: Eu +16.1 meV. In the model, parallel spins lie 15 meV per spin above this order, with the structure held.", "Cooled in UppASD, the model ends in a spiral or canted state, 0.15 meV per spin below this order. That gain is 1.9% of the cooled state's energy. In that state the Eu–Eu pairs at 4.06 Å that are opposed in this order have a mean cosine of +0.09, and the Eu–Eu pairs at 4.06 Å that are parallel in this order have a mean cosine of +0.05. That is for the averaged couplings. With those that were calculated, a small turn lowers this order's energy.", "In a classical Monte Carlo (UppASD) the cooled state orders at 39 K, against 62 K in mean field. Since that state isn't the collinear order that was calculated, neither of its temperatures is given as a value. Couplings from small turns may not hold so far from the calculated order, so they suggest only that turning some spins would lower it. In one direction its order has next to no stiffness, since its layers or chains are hardly coupled or since couplings cancel, and a lone layer or chain of such spins never quite orders. So the Monte Carlo's figure is only an estimate: the temperature at which the order spreads across the finite sample that was simulated, or across one of its layers. Whether and where the real crystal orders would depend on its anisotropy and on quantum fluctuations, which are left out.", "The response is on a k-mesh of 360 points, with a smearing of 0.1 eV.", "A metal's distant couplings converge slowly. In our test on 142 metals of up to 16 atoms, by the force theorem, a k-mesh 1.5 times as fine, with the couplings faded out by 36 Å, changed the mean-field temperature by a median 1%. It changed those stiffnesses and magnon speeds that we would give as values by a median 3%, and one in ten by over 14%, and it reversed the order's stability against small turns in 9 of the metals."]}, "run_times": {"this_property": ["r²SCAN+U single point (16 atoms, 64 k-points, spin-polarised, light settings): 11 s on 16 vCPUs (AMD EPYC).", "r²SCAN+U single point with exchange couplings (16 atoms, 360 k-points, spin-polarised): 15 min on 60 vCPUs (Intel Xeon).", "UppASD, classical Heisenberg Monte Carlo temperature scan with the model's ground state (4 spins and 1,704 couplings per cell, supercells of some thousands of spins): 24 min on 2 vCPUs (AMD EPYC).", "Together these used 16 vCPU-hours."]}}